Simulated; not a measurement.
{"step": "Ir(cyclo[CH2CHCHCHCHCH])* → Ir* + cyclo[CH2CHCHCHCHCH]*", "face": "Ir(100)", "about": "Part of a network of reactions for the thermal atomic layer deposition of Ir on itself. The slab was cut from the crystal at rev-vdW-DF2's lattice (a = 3.859 Å), and is 7.7 Å thick, with its lowest 60% of atoms held. In rev-vdW-DF2 its surface energy is 22% above that of the lowest face that was tried, (111). In rev-vdW-DF2's tests of this slab with Cl, CO and an adatom, a finer k-mesh than the energies' moved an energy of adsorption by up to 0.009 eV (0.5%), a wider cell (where the site was the same) by 0.02 eV (0.9%), and more held layers by 0.06 eV (3.3%), where the percentages are of those energies' mean size. This face is as it was cut. A real clean Ir(100) takes on a denser, nearly hexagonal top layer, which many adsorbates undo, and which wasn't calculated.", "method": "Plane-wave PAW DFT in our DFT code. rev-vdW-DF2 made the structures and vibrations, from starts that learned potentials proposed, and r²SCAN+rVV10, optB88-vdW and RPBE are single points on those structures. optB88-vdW is close kin to rev-vdW-DF2, so their agreement shows little, and RPBE has no dispersion, so it binds large fragments too weakly. A star marks what is adsorbed. Each fragment is alone in its cell on a clean face, where a film that grows is crowded and rough. Energies are electronic, with no zero-point energy unless they say so. The slab is Ir80, with its lowest 48 atoms held, in a cell of 1.19 nm² by 25 Å, with a dipole correction. Its k-mesh is 2×2 shifted for structures and 3×3 shifted for energies, which are extrapolated from a Gaussian smearing of 0.2 eV. Each energy had a search for lower electronic states. rev-vdW-DF2's also tested for a magnet, and the other methods have spin only where it found one. Wavenumbers are with the slab held still, so by the reduced mass the stretch of a bond to one of its atoms is too low, by up to about half where that atom is much the lighter. Reactants and products are each at their lowest found, and apart, from runs that aren't among those timed here. Atoms count as bonded within 1.22 times the sum of their covalent radii plus 0.1 Å, and hollows of different stacking aren't told apart.", "search": "The learned potential PET-MAD began 64 scans, and refined the lowest, which it also tried at 24 other places. Another learned potential climbed from 32 copies of the lowest tops. DFT tried 2 of the lowest paths, and a lower one may exist. Moves between sites and conformers are taken to be faster than the step. One calculator jumped between all these structures, which is the likely cause of any warning on its trajectory's energy.", "known_errors": ["Against 15 barriers of small molecules on Ru, Rh, Ir and NiAl, derived from measurements (three are those of functionals that match molecular beams, one of them RPBE), the mean absolute error was 0.41 eV (46% of the mean size) in rev-vdW-DF2, 0.50 (55%) in r²SCAN+rVV10, 0.35 (39%) in optB88-vdW and 0.16 (18%) in RPBE. On average rev-vdW-DF2 put the 7 from the gas 0.56 eV (77%) too low, the 5 splittings on the surface 0.29 eV (31%) too low and the 3 recombinations 0.28 eV (22%) too high. In rev-vdW-DF2, 29 differences between them of over 0.2 eV (0.87 on average) were 58% off, and 86% had the right sign. So rev-vdW-DF2 missed our pass mark (0.2 eV and 25%, with differences under 50% off and 85% right in sign). RPBE met it. Trends between faces are barely tested. No measured case had a halogen, a precursor or a large ligand, or was on Mo or a silicide.", "In all 26 whole reactions that were checked against tabulated enthalpies (of metal halides, carbonyls and RuO₄), all four methods put the way from the gaseous precursor to the film too far uphill, by a mean 1.6 to 1.9 eV a molecule (47% to 57% of the mean size). Their spread doesn't show this error, and how it's shared among the steps is unknown.", "A random 162 steps were searched again on PET-MAD alone, about three times as hard and from another seed. In rev-vdW-DF2 its top was over 0.1 eV lower (about 14% of a typical barrier) in 24, and that much higher in 11. Only 10 of the lower ones were converged saddles that lead to the products, and those were at most 0.5 eV lower.", "As a test of the program alone, VASP made r²SCAN+rVV10 single points on the same structures for 1099 steps of smaller fragments without spin. Its barriers differed from our DFT code's by a mean 0.004 eV (0.6% of their mean size), and by at most 0.03."], "outcome": "The top is a saddle that was converged on DFT's forces, with a negative curvature along its mode. DFT relaxations from its two sides gave the structures before and after it. Those could stop at 0.05 eV/Å, so either may be a shelf and no true minimum. The Ir–C distance is already 2.77 Å in the minimum before this saddle, which is past what counts as a bond. ", "top_above_the_reactants_eV": {"r²SCAN+rVV10": 0.57, "optB88-vdW": 0.75, "RPBE": 1.45}, "reaction_energy_eV": {"rev-vdW-DF2": -0.63, "r²SCAN+rVV10": -0.69, "optB88-vdW": -0.6, "RPBE": 0.01, "range": "0.70 eV, 145% of their mean size (0.09 eV without RPBE)", "signs": "too near zero to tell"}, "rates": {"about": "By transition-state theory, at kT/h over the highest in free energy of the top and the two sides, with no tunnelling, diffusion or count of equivalent paths. Where two fragments meet, a constant is per site, and is to be multiplied by both coverages. The adsorbate's atoms vibrate harmonically on a rigid slab, with imaginary modes and those under 50 cm⁻¹ raised to that, which understates the entropy of what is loosely bound.", "°C": [200, 300, 400], "forward": {"rev-vdW-DF2_zero_point_change_to_the_top_eV": -0.11, "rev-vdW-DF2_prefactor_over_the_top_at_300_°C_per_s": "3.9e+11", "log10_rate_constant_per_s": {"rev-vdW-DF2": [5.5, 6.6, 7.4], "r²SCAN+rVV10": [6.7, 7.5, 8.1], "optB88-vdW": [4.7, 5.9, 6.8], "RPBE": [-2.8, -0.3, 1.5], "range": [9.5, 7.8, 6.6], "range_without_RPBE": [2.0, 1.6, 1.3]}}, "backward": {"rev-vdW-DF2_zero_point_change_to_the_top_eV": -0.07, "rev-vdW-DF2_prefactor_over_the_top_at_300_°C_per_s": "3.1e+12", "log10_rate_constant_per_s": {"rev-vdW-DF2": [-0.6, 1.7, 3.4], "r²SCAN+rVV10": [-0.2, 2.1, 3.7], "optB88-vdW": [-1.2, 1.2, 3.0], "RPBE": [-2.1, 0.5, 2.3], "range": [1.9, 1.6, 1.4], "range_without_RPBE": [1.0, 0.9, 0.7]}}}, "in_rev-vdW-DF2": {"apart": {"Ir(cyclo[CH2CHCHCHCHCH])*": "Ir to 4 Ir", "Ir*": "Ir to 4 Ir", "cyclo[CH2CHCHCHCHCH]*": "C to 1 Ir (×5)"}, "along_the_path": {"before": {"eV_against_the_top_on_the_structures_mesh": -0.16, "parting_Ir1–C8_Å": 2.77, "bonded": "Ir to 4 Ir; C to 1 Ir (×5)"}, "top": {"eV_against_the_top_on_the_structures_mesh": 0.0, "parting_Ir1–C8_Å": 3.1, "bonded": "Ir to 4 Ir; C to 1 Ir (×4)"}, "after": {"eV_against_the_top_on_the_structures_mesh": -1.28, "parting_Ir1–C8_Å": 4.1, "bonded": "Ir to 4 Ir; C to 1 Ir (×5)"}}, "at_the_top": {"bonds_to_the_slab_Å": {"Ir1–Ir(s)": [2.49, 2.52, 2.58, 2.59], "C2–Ir(s)": [2.3], "C4–Ir(s)": [2.1], "C11–Ir(s)": [2.13], "C13–Ir(s)": [2.26]}, "own_bonds_Å": {"C2–C4": 1.45, "C4–C6": 1.45, "C6–C8": 1.51, "C8–C11": 1.51, "C2–C13": 1.48, "C11–C13": 1.45}, "bader_charge_e": -0.27, "bader_charges_e": {"Ir1": -0.12, "C2": -0.13, "C4": -0.09, "C6": -0.1, "C8": 0.05, "C11": -0.07, "C13": -0.11}, "work_function_eV": {"clean": 5.81, "with_it": 4.55}, "d_band_centre_of_the_bonded_atoms_when_clean_eV": -2.02, "largest_move_of_a_slab_atom_Å": 0.17, "wavenumbers_cm-1": "61i 91 103 130 151 162 244 271 332 405 468 492 533 566 739 776 809 814 839 876 899 909 934 997 1043 1093 1100 1128 1238 1264 1313 1331 1343 1355 1371 2663 2850 2880 2941 3018 3039 3039", "structure_Å": "Ir1 0.00 0.00 1.68; C2 0.87 -5.43 1.94; H3 1.26 -6.43 2.24; C4 1.77 -4.32 2.16; H5 2.79 -4.53 2.49; C6 1.24 -2.97 2.24; H7 1.96 -2.25 2.66; C8 -0.16 -2.89 2.80; H9 -0.61 -1.87 2.68; H10 -0.08 -3.04 3.90; C11 -1.12 -3.93 2.26; H12 -2.12 -3.89 2.72; C13 -0.59 -5.25 1.99; H14 -1.19 -6.12 2.30; Ir(s) 1.44 -1.52 0.15; Ir(s) 1.46 1.26 0.07; Ir(s) -1.35 -1.45 0.02; Ir(s) -1.37 1.29 0.05; Ir(s) 1.50 -4.23 0.08; Ir(s) -1.35 -4.17 0.15"}}, "run_times": ["a search for a fragment's poses with the learned potential PET-MAD (94 atoms): 1,044 s on 16 vCPUs (Intel Xeon).", "a search for a step's saddles with the learned potential PET-MAD (94 atoms): 2,151 s on 16 vCPUs (AMD EPYC).", "rev-vdW-DF2 search for a saddle and its ends in our DFT code, with the learned potential PET-MAD choosing the steps, 5 runs (94 atoms): 667 to 4,404 s each on 16 vCPUs (AMD EPYC, Intel Xeon).", "rev-vdW-DF2 relaxation of a slab in our DFT code (80 atoms): 58 s on 16 vCPUs (Intel Xeon).", "rev-vdW-DF2 single point on a slab in our DFT code, with a search for lower electronic states, 3 runs (80 to 94 atoms): 29 to 1,194 s each on 16 vCPUs (AMD EPYC, Intel Xeon).", "r²SCAN+rVV10 single point on a slab in our DFT code, with a search for lower electronic states, 2 runs (80 to 94 atoms): 193 to 403 s each on 16 vCPUs (AMD EPYC, Intel Xeon).", "optB88-vdW single point on a slab in our DFT code, with a search for lower electronic states, 2 runs (80 to 94 atoms): 49 to 104 s each on 16 vCPUs (AMD EPYC, Intel Xeon).", "RPBE single point on a slab in our DFT code, with a search for lower electronic states, 2 runs (80 to 94 atoms): 56 to 74 s each on 16 vCPUs (AMD EPYC, Intel Xeon).", "searches for saddles and their ends with a learned potential, and not DFT (94 atoms): 22 s on one shared H100.", "rev-vdW-DF2 force constants of an adsorbate by finite differences in our DFT code, 3 runs (94 atoms): 554 to 1,333 s each on 16 vCPUs (AMD EPYC, Intel Xeon)."]}